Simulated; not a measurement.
{"formula": "Y2Pt4Ge3Si", "space_group": "P-4m2", "property": "electric field gradients and quadrupole couplings", "method": {"name": "r²SCAN", "program": "dft", "known_error": "These runs use's own PAW data, which differ from the ground state's."}, "notes": ["The gradients are for atoms at rest. Vzz is the tensor's principal value of largest size. A coupling is the size of eQVzz/h, for the isotope's tabulated quadrupole moment Q (Stone, IAEA, INDC(NDS)-0833, 2021). A site's number counts its element's sites in the structure's order.", "Spin–orbit coupling is left out, which can move the gradients at and beside Pt. In our tests it moved some heavy elements' by next to nothing, and Bi's in Bi₂Se₃ by over half."], "caution": "Some of these results are doubtful; see the notes after them.", "structure": {"cell": {"a": 4.264, "c": 9.958}, "sites": [["Y", "2g", 0, 0.5, 0.2536], ["Pt", "1a", 0, 0, 0], ["Pt", "1b", 0.5, 0.5, 0], ["Pt", "2g", 0, 0.5, 0.6201], ["Ge", "1c", 0.5, 0.5, 0.5], ["Ge", "2g", 0, 0.5, 0.8647], ["Si", "1d", 0, 0, 0.5]], "relaxed_in": "r²SCAN", "starting_structure": "a calculated one from the Alexandria database"}, "values": {"sites": {"Y": {"Vzz_1e21_V_per_m2": 1.33, "asymmetry": 0.4}, "Pt1": {"Vzz_1e21_V_per_m2": -3.77, "asymmetry": 0.0, "Vzz_axis": "along c"}, "Pt2": {"Vzz_1e21_V_per_m2": -3.53, "asymmetry": 0.0, "Vzz_axis": "along c"}, "Pt3": {"Vzz_1e21_V_per_m2": -2.08, "asymmetry": 0.64, "Vzz_axis": "at right angles to c"}, "Ge1": {"Vzz_1e21_V_per_m2": -5.58, "asymmetry": 0.0, "isotope": "73Ge", "quadrupole_coupling_size_MHz": 26.4, "highest_NQR_line_MHz": 4.41}, "Ge2": {"Vzz_1e21_V_per_m2": -1.43, "asymmetry": 0.04, "isotope": "73Ge", "quadrupole_coupling_size_MHz": 6.76, "highest_NQR_line_MHz": 1.13}, "Si": {"Vzz_1e21_V_per_m2": -2.12, "asymmetry": 0.0}}}, "ground_state": {"method": "r²SCAN", "program": "dft", "energy_above_hull_meV_per_atom": 20, "magnetic_order": "none"}, "notes_on_the_results": {"notes": ["At Pt3, a coarser mesh of k-points changes the gradient by 12%.", "By Löwdin's projections in the DFT code, Pt1's d orbitals hold 9.02 electrons, and dxy + dx²−y² − (dxz + dyz)/2 − dz² is 0.00, with z along the axis of Vzz; Pt2's d orbitals hold 9.02 electrons, and dxy + dx²−y² − (dxz + dyz)/2 − dz² is 0.00, with z along the axis of Vzz; Pt3's d orbitals hold 8.94 electrons, and dxy + dx²−y² − (dxz + dyz)/2 − dz² is +0.03, with z along the axis of Vzz. These counts move charge from anions to cations, so they compare only between sites with like neighbours, and to about 0.03 electron. A positive imbalance makes Vzz more positive, but uneven p orbitals, which aren't counted, often outweigh it.", "The gradient at Pt1, Pt2 and Pt3 is what is left of large parts that cancel.", "At Y, Ge1, Ge2 and Si, a coarser mesh of k-points may change the gradient by up to a quarter, or by 0.04 × 10²¹ V/m² where it is small.", "We haven't compared a gradient at Pt1, Pt2 and Pt3 with measurement, so the known error doesn't cover it."]}, "run_times": {"this_property": ["r²SCAN single point with electric field gradients (10 atoms, 2,250 k-points): 3.4 min on 4 vCPUs (Intel Xeon).", "r²SCAN single point with electric field gradients on a coarser k-mesh as a check (10 atoms, 1,024 k-points): 75 s on 4 vCPUs (Intel Xeon).", "r²SCAN single point (10 atoms, 486 k-points): 38 s on 4 vCPUs (AMD EPYC).", "Together these used 21 vCPU-minutes."]}}